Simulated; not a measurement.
{"formula": "Pd9Zn2Bi", "space_group": "P4/mmm", "property": "relaxed structure and formation energy", "method": {"name": "r²SCAN", "program": "dft", "known_error": "On alloys and other crystals with few anions or none in our tests, it missed measured formation enthalpies by 0.05 eV per atom and volumes by 1.5% on average. Its competing phases and elements may have used any of our builds. Put on one zero, their energies agreed within 0.13 meV per atom in nine of ten, but about one magnetic run in fifty ended in another state."}, "notes": ["A learned potential took the relaxation's first steps, and DFT finished it. No distortion of lower symmetry was looked for, except any that an order of spins or orbitals brings, so the crystal may be unstable against one.", "The values with spin–orbit coupling rest on a further run, with no atom moved. All the others leave it out. In our tests on four compounds of Pb, formation energies lay 0.12 eV per atom below measured enthalpies on average without the coupling, and 0.03 below with it.", "The hull is built from a list of measured and predicted phases of these elements, in the same method. Most of those were relaxed by a learned potential and then loosely by DFT, which in a few left the potential's cell as it was.", "In our tests the cohesive energies of 22 transition metals missed by 0.4 eV per atom on average, and a compound carries its elements' errors in proportion.", "Without spin–orbit coupling, which lowers free atoms of Tl, Pb, Bi and Po, the cohesive energy is too high.", "The states at the Fermi level are averaged over about 0.1 eV.", "A label such as Pd1 counts that element's sites, in the structure's order.", "The formation energy is relative to fcc Pd (ferromagnetic in r²SCAN, unlike the real metal; the moments lower that metal by about 10 meV per Pd atom), hcp Zn and rhombohedral Bi.", "Our list of phases has no other structure of this formula, so none was compared."], "structure": {"cell": {"a": 3.977, "c": 11.709}, "sites": [["Pd", "1a", 0, 0, 0], ["Pd", "2e", 0, 0.5, 0.5], ["Pd", "2g", 0, 0, 0.3404], ["Pd", "4i", 0, 0.5, 0.1816], ["Zn", "2h", 0.5, 0.5, 0.3434], ["Bi", "1c", 0.5, 0.5, 0]], "relaxed_in": "r²SCAN", "before_relaxation": {"source": "a calculated one from the Alexandria database", "space_group": "P4/mmm", "cell": {"a": 3.992, "c": 11.955}, "sites": [["Pd", "1a", 0, 0, 0], ["Pd", "2e", 0, 0.5, 0.5], ["Pd", "2g", 0, 0, 0.3395], ["Pd", "4i", 0, 0.5, 0.1806], ["Zn", "2h", 0.5, 0.5, 0.3426], ["Bi", "1c", 0.5, 0.5, 0]]}}, "values": {"formation_energy_eV_per_atom": -0.294, "energy_above_hull_meV_per_atom": 44, "cohesive_energy_eV_per_atom": 3.8, "band_gap_eV": 0.0, "states_at_fermi_level_per_eV_per_atom": 0.8, "unenhanced_sommerfeld_coefficient_mJ_per_K2_per_mol_of_atoms": 1.88, "density_g_per_cm3": 11.63, "volume_Å3_per_atom": 15.43, "magnetic_order": "none", "formation_energy_with_spin_orbit_eV_per_atom": -0.273, "band_gap_with_spin_orbit_eV": 0.0, "states_at_fermi_level_with_spin_orbit_per_eV_per_atom": 0.8, "dimensions_of_bonding": 3, "is_polar": false, "nearest_neighbours_Å": {"Pd–Zn": 2.71, "Pd–Pd": 2.72, "Pd–Bi": 2.81}, "neighbours": {"Pd1": "4 Bi at 2.81 Å and 8 Pd at 2.91 Å [cuboctahedron]", "Pd2": "4 Zn at 2.71 Å and 8 Pd (4 at 2.73 and 4 at 2.81 Å) [cuboctahedron]", "Pd3": "8 Pd (4 at 2.72 and 4 at 2.73 Å) and 4 Zn at 2.81 Å [cuboctahedron]", "Pd4": "8 Pd (2 at 2.72, 4 at 2.81 and 2 at 2.91 Å), 2 Zn at 2.75 Å and 2 Bi at 2.91 Å [cuboctahedron]", "Zn": "12 Pd (4 at 2.71, 4 at 2.75 and 4 at 2.81 Å) [cuboctahedron]", "Bi": "12 Pd (4 at 2.81 and 8 at 2.91 Å) [cuboctahedron]"}, "shortest_distances_of_other_pairs_Å": {"Zn–Zn": 3.67, "Bi–Bi": 3.98}, "lowest_mixture_of_other_formulas": [{"formula": "Pd5Bi", "space_group": "C2/m", "share_of_atoms": 0.5, "formation_energy_eV_per_atom": -0.195, "structure_is_from": "Alexandria"}, {"formula": "Pd2Zn", "space_group": "Pnma", "share_of_atoms": 0.5, "formation_energy_eV_per_atom": -0.48, "structure_is_from": "the Materials Project"}], "energy_above_that_mixture_meV_per_atom": 44}, "notes_on_the_results": {"notes": ["No lower state came from starting with parallel or opposed spins."]}, "run_times": {"relaxation_and_ground_state": ["The learned potential PET-MAD, first guess at the structure, which DFT may not use (12 atoms): 13 s on 4 vCPUs (Intel Xeon).", "r²SCAN single point, 15 runs (12 atoms): from 8 s (196 k-points, light settings) to 26 s (243 k-points, spin-polarised, light settings) on 4 vCPUs (AMD EPYC), summing to 4.7 min.", "r²SCAN single point, 6 runs (spin-polarised, light settings): from 14 s to 23 s (both of those: 12 atoms, 243 k-points) on 16 vCPUs (AMD EPYC), summing to 1.9 min.", "r²SCAN relaxation (12 atoms, 196 k-points, 6 steps): 13 s on 16 vCPUs (AMD EPYC).", "r²SCAN single point with band energies (12 atoms, 256 k-points, bands at 126 k-points): 13 s on 16 vCPUs (AMD EPYC).", "r²SCAN single point with density of states (12 atoms, 150 k-points, 1,200-point k-mesh for the density of states): 13 s on 16 vCPUs (AMD EPYC).", "r²SCAN+SOC single point with density of states (12 atoms, 150 k-points, 1,200-point k-mesh for the density of states): 39 s on 16 vCPUs (AMD EPYC).", "Together these used 71 vCPU-minutes."]}}